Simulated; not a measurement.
{"formula": "RbMg(CO3)F", "space_group": "P-62m", "property": "dielectric response", "method": {"name": "r²SCAN perturbation theory, at 0 K", "program": "dft", "known_error": "In our tests against measurements, in r²SCAN, electronic permittivities of main-group and closed-shell compounds were typically 4% too high (65 crystals), and static ones under 20 were 4% off (85, mostly measured at room temperature)."}, "notes": ["The indices and the reflectance, at normal incidence, hold well below the gap and above the vibrations, and the polarisability is by Clausius and Mossotti's relation. A single permittivity is a mean over directions, and the single index and the reflectance follow from the mean electronic permittivity. The principal indices are listed lowest first, and the birefringence is their spread.", "Tensors have x along a and y in the plane of a and b, and a Born tensor is that of the atom at its site's listed position, with a row for each direction of the field. An element's sites are numbered in the structure's order.", "The listed frequencies are harmonic, at Γ and transverse, with each degenerate set given once. Stability away from Γ wasn't calculated.", "The static permittivity is for a cell that keeps its shape, so it leaves out any part from a piezoelectric strain.", "The remaining notes are on the crystal's structure and ground state.", "The gap in r²SCAN is typically 20 to 30% too narrow, by our tests."], "structure": {"cell": {"a": 9.017, "c": 3.934}, "sites": [["Rb", "3f", 0.3846, 0, 0], ["Mg", "3g", 0.7211, 0, 0.5], ["C", "1b", 0, 0, 0.5], ["C", "2d", "1/3", "2/3", 0.5], ["O", "3g", 0.1425, 0, 0.5], ["O", "6k", 0.2012, 0.6849, 0.5], ["F", "3f", 0.7233, 0, 0]], "relaxed_in": "r²SCAN", "starting_structure": "a measured one from the Crystallography Open Database"}, "values": {"static_permittivity": 6.44, "electronic_permittivity": 2.34, "ionic_permittivity": 4.11, "refractive_index": 1.53, "principal_refractive_indices": [1.447, 1.567, 1.567], "birefringence": 0.12, "reflectance_below_the_gap": 0.044, "electronic_polarisability_Å3_per_formula_unit": 6.79, "static_permittivity_tensor": [[7.14, 0, 0], [0, 7.14, 0], [0, 0, 5.05]], "electronic_permittivity_tensor": [[2.46, 0, 0], [0, 2.46, 0], [0, 0, 2.09]], "born_charges_e": [{"site": "Rb", "mean": 1.25, "tensor": [[1.26, 0, 0], [0, 1.26, 0], [0, 0, 1.23]]}, {"site": "Mg", "mean": 2.17, "tensor": [[2.39, 0, 0], [0, 2.14, 0], [0, 0, 1.98]]}, {"site": "C1", "mean": 2.03, "tensor": [[2.88, 0, 0], [0, 2.88, 0], [0, 0, 0.34]]}, {"site": "C2", "mean": 2.15, "tensor": [[3.09, -0.07, 0], [0.07, 3.09, 0], [0, 0, 0.27]]}, {"site": "O1", "mean": -1.4, "tensor": [[-2.26, 0, 0], [0, -1.29, 0], [0, 0, -0.67]]}, {"site": "O2", "mean": -1.5, "tensor": [[-2.59, 0.19, 0], [0.11, -1.14, 0], [0, 0, -0.76]]}, {"site": "F", "mean": -1.13, "tensor": [[-1.06, 0, 0], [0, -1.01, 0], [0, 0, -1.32]]}], "infrared_active_frequencies_cm-1": [85, 109, 109, 136, 168, 216, 237, 247, 254, 338, 351, 502, 707, 712, 737, 827, 830, 1473, 1524, 1550], "permittivity_that_each_adds": [0.24, 0.54, 1.43, 0.0, 0.02, 0.15, 0.26, 0.01, 0.01, 0.19, 0.88, 0.15, 0.0, 0.0, 0.0, 0.01, 0.01, 0.19, 0.03, 0.0], "other_optical_frequencies_cm-1": [39, 78, 80, 83, 87, 96, 141, 156, 157, 197, 199, 260, 277, 348, 400, 502, 830, 1088, 1162, 1164], "highest_polar_longitudinal_frequency_cm-1": 1582}, "ground_state": {"method": "r²SCAN", "program": "dft", "energy_above_hull_meV_per_atom": 0, "magnetic_order": "none"}, "notes_on_the_results": {"notes": ["Of the 4.11 that the ions add to the mean permittivity, 1.43 comes from the vibration at 109 cm⁻¹ (kinetic energy 60% Rb, 16% O and 15% F), 0.88 from that at 351 cm⁻¹ (74% Mg and 23% O) and 0.54 from that at 109 cm⁻¹ (55% Rb and 22% O). The lowest vibration that adds 0.1 or more is at 85 cm⁻¹ (94% Rb), and adds 0.24. The polar vibrations' mean frequency, weighted by what each adds and taken over inverse squares, is 138 cm⁻¹.", "The lowest optical vibration's kinetic energy is 97% O, and the highest one's 71% C and 29% O."]}, "run_times": {"this_property": ["r²SCAN DFPT Γ-point phonons, permittivity and Born charges with their ground state (21 atoms, 54 k-points, further k-points of its own for the field's response): 49 s on 16 vCPUs (AMD EPYC)."]}}